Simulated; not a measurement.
{"formula": "Cs2Pu3O8(TeO3)2", "space_group": "P-1", "property": "relaxed structure and formation energy", "method": {"name": "r²SCAN", "program": "dft", "known_error": "On compounds of Pa to Cm in our tests, with or without rVV10, it missed over 50 measured formation enthalpies by 0.07 to 0.08 eV per atom and 147 volumes by 2.2% on average."}, "notes": ["A learned potential took the relaxation's first steps, and DFT finished it. No distortion of lower symmetry was looked for, except any that an order of spins or orbitals brings, so the crystal may be unstable against one.", "The values with spin–orbit coupling rest on a further run, with no atom moved and the spins started along c. All the others leave it out. With Pa to Cm we haven't tested the coupling's effect on the formation energy against measurement, and it can differ much between functionals and between programs.", "The hull is built from a list of measured and predicted phases of these elements, in the same method. Most of those were relaxed by a learned potential and then loosely by DFT, which in a few left the potential's cell as it was.", "In our tests the cohesive energies of Th to Cm missed by up to 1 eV per atom.", "The density takes Pu's mass number as 244.", "A label such as Pu1 counts that element's sites, in the structure's order.", "Our list of phases has no other structure of this formula, so none was compared.", "A partly filled 5f shell has several states in r²SCAN, and a calculation can end in one that is up to 0.1 eV per atom above the lowest, with another gap and another ranking of the magnetic orders.", "The moments on plutonium are the spins alone, without the orbital moment, which opposes the spin and is usually as large or larger. The real moments on plutonium, and their order, may be quite different, or they may vanish.", "Plutonium has no stable isotope, so this crystal is radioactive.", "r²SCAN can choose the wrong magnetic order, or give one to a crystal that really has none."], "caution": "Some of these results are doubtful; see the notes after them.", "values": {"formation_energy_eV_per_atom": -2.238, "energy_above_hull_meV_per_atom": 28, "cohesive_energy_eV_per_atom": 4.88, "band_gap_eV": 1.05, "gap_is_direct": false, "least_direct_gap_eV": 1.11, "density_g_per_cm3": 6.05, "volume_Å3_per_atom": 19.31, "magnetic_order": "ferrimagnetic", "kind_of_order_is_decided_in_this_method": false, "net_moment_μB_per_formula_unit": 2.0, "formation_energy_with_spin_orbit_eV_per_atom": -2.284, "band_gap_with_spin_orbit_eV": 0.99, "dimensions_of_bonding": 3, "is_polar": false, "nearest_neighbours_Å": {"Pu–O": 1.77, "Te–O": 1.85, "Cs–O": 3.03}, "neighbours": {"Cs": "8 O at 3.03 to 3.58 Å [2 more O at 3.83 to 3.86 Å]", "Pu1": "6 O (2 at 1.78, 2 at 2.20 and 2 at 2.35 Å, the nearest two 180° apart)", "Pu2": "7 O (2 at 1.77 to 1.78 and 5 at 2.26 to 2.50 Å, the nearest two 176° apart) [distorted PuO₇ pentagonal bipyramid]", "Te": "3 O (1 at 1.85, 1 at 1.87 and 1 at 1.89 Å) [TeO₃ trigonal pyramid]", "O1": "1 Te at 1.89 Å, 2 Pu at 2.35 and 2.50 Å and 1 Cs at 3.58 Å", "O2": "1 Pu at 1.78 Å and 2 Cs at 3.07 and 3.45 Å", "O3": "1 Te at 1.87 Å, 1 Pu at 2.39 Å and 1 Cs at 3.03 Å", "O4": "3 Pu (1 at 2.20, 1 at 2.26 and 1 at 2.33 Å) and 1 Cs at 3.33 Å", "O5": "1 Te at 1.85 Å and 1 Pu at 2.32 Å", "O6": "1 Pu at 1.77 Å and 1 Cs at 3.04 Å", "O7": "1 Pu at 1.78 Å and 2 Cs at 3.07 and 3.16 Å"}, "shortest_distances_of_other_pairs_Å": {"Pu–Pu": 3.74}, "lowest_mixture_of_other_formulas": [{"formula": "CsTe2O6", "space_group": "R-3m", "share_of_atoms": 0.429, "formation_energy_eV_per_atom": -1.29, "structure_is_from": "the Materials Project"}, {"formula": "PuO2", "space_group": "Fm-3m", "share_of_atoms": 0.286, "formation_energy_eV_per_atom": -3.581, "structure_is_from": "the Materials Project"}, {"formula": "CsPuO4", "space_group": "P2_1/c", "share_of_atoms": 0.286, "formation_energy_eV_per_atom": -2.418, "structure_is_by_analogy": true}], "energy_above_that_mixture_meV_per_atom": 28}, "structure": {"cell": {"a": 6.944, "b": 7.544, "c": 8.581, "alpha": 109.52, "beta": 99.58, "gamma": 99.7}, "sites": [["Cs", "2i", 0.2919, 0.6393, 0.19], ["Pu", "1a", 0, 0, 0], ["Pu", "2i", 0.398, 0.8218, 0.7763], ["Te", "2i", 0.1417, 0.3149, 0.4603], ["O", "2i", 0.0274, 0.7516, 0.7574], ["O", "2i", 0.049, 0.1774, 0.9076], ["O", "2i", 0.2079, 0.5817, 0.5075], ["O", "2i", 0.3176, 0.9865, 0.03], ["O", "2i", 0.3586, 0.2467, 0.3754], ["O", "2i", 0.3629, 0.0026, 0.6931], ["O", "2i", 0.4195, 0.6306, 0.8507]], "relaxed_in": "r²SCAN", "before_relaxation": {"source": "a guess, made by putting other elements into another crystal's structure, and relaxing or resizing it with learned potentials", "space_group": "P-1", "cell": {"a": 6.903, "b": 7.768, "c": 8.712, "alpha": 111.82, "beta": 99.32, "gamma": 98.13}, "sites": [["Cs", "2i", 0.2967, 0.6383, 0.1931], ["Pu", "1a", 0, 0, 0], ["Pu", "2i", 0.3954, 0.8218, 0.7739], ["Te", "2i", 0.1478, 0.3239, 0.4684], ["O", "2i", 0.0295, 0.7725, 0.7476], ["O", "2i", 0.0391, 0.1867, 0.9248], ["O", "2i", 0.1982, 0.5797, 0.4999], ["O", "2i", 0.3129, 0.9953, 0.0285], ["O", "2i", 0.3661, 0.2575, 0.3789], ["O", "2i", 0.3726, 0.0032, 0.6963], ["O", "2i", 0.4066, 0.6294, 0.8416]]}}, "notes_on_the_results": {"notes": ["Through its 6 O, Pu1 shares edges with 2 Pu, and corners with 2 Pu (Pu–O–Pu 133°) and 2 Te. Through its 7 O, Pu2 shares edges with 2 Pu, and corners with 1 Pu and 3 Te. Through its 3 O, Te shares corners with 4 Pu. That count leaves out Cs.", "The formation energy is relative to bcc Cs, distorted δ-Pu (not its usual form, antiferromagnetic in r²SCAN, unlike the real metal), trigonal Te and O₂ molecules.", "The magnetic order is undecided, since the runs disagree on how the lowest states rank.", "The band gap is indirect, from Γ to the zone-boundary point k = (0.5, −0.5, 0.5). Both edges of the gap belong to the majority spin. The least direct gap within one spin lies at Γ. r²SCAN puts the filled 5f levels of plutonium too high and the empty ones too low, so the real gap may be much wider than r²SCAN's, as it was by 1.5 to 2 eV in our tests of three dioxides. Here k is in the reciprocal axes of the conventional cell."]}, "run_times": {"relaxation_and_ground_state": ["The learned potential PET-OMat, first guess at the structure, which DFT may not use (21 atoms): 11 s on 4 vCPUs (AMD EPYC).", "r²SCAN single point, 43 runs (spin-polarised): from 23 s (21 atoms, 18 k-points, light settings) to 12 min (21 atoms, 120 k-points) on 16 vCPUs, summing to 80 min.", "r²SCAN single point (21 atoms, 18 k-points, light settings): 37 s on 4 vCPUs (Intel Xeon).", "r²SCAN relaxation, 3 runs (spin-polarised): from 3.2 min (42 atoms, 18 k-points, 2 steps) to 20 min (21 atoms, 36 k-points, 11 steps) on 16 vCPUs (Intel Xeon), summing to 32 min.", "r²SCAN single point with band energies, 3 runs (21 atoms, spin-polarised): from 3.5 min (18 k-points, bands at 15 k-points) to 19 min (120 k-points, bands at 105 k-points) on 16 vCPUs (Intel Xeon), summing to 34 min.", "r²SCAN+SOC single point with band energies (21 atoms, 18 k-points, bands at 15 k-points): 29 min on 16 vCPUs (Intel Xeon).", "Together these used 47 vCPU-hours."]}}